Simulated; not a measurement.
{"formula": "SrIr", "space_group": "P6_3/mmc", "property": "Bader charges", "method": {"name": "r²SCAN, with Bader's analysis of the density", "program": "our DFT code", "known_error": "In our tests on over 100 crystals, our DFT code's and VASP's mean charges of an element differed by 0.01 e in the median, and by about 0.3 e at most, in perchlorates, where our DFT code's match a calculation with all the electrons."}, "notes": ["A Bader charge is not an oxidation state: in a salt it's usually smaller, and in an alloy it also counts how the atoms share the space.", "Our own script averages the atoms' charges, and gives any maximum of the density on a bond between two like atoms of a non-metal or metalloid to those atoms.", "Electrons between the atoms, as in an electride, count as an atom's unless the density has a maximum there.", "The values leave out spin–orbit coupling."], "structure": {"cell": {"a": 5.133, "c": 4.816}, "sites": [["Sr", "2c", "1/3", "2/3", 0.25], ["Ir", "2a", 0, 0, 0]], "relaxed_in": "r²SCAN", "starting_structure": "a calculated one from the Alexandria database"}, "values": {"mean_charges_e": {"Sr": 1.34, "Ir": -1.34}, "mean_basin_volumes_Å3": {"Sr": 20.6, "Ir": 34.3}}, "ground_state": {"method": "r²SCAN", "program": "our DFT code", "energy_above_hull_meV_per_atom": 0, "magnetic_order": "none"}, "run_times": {"this_property": ["Our DFT code, r²SCAN single point with Bader charges (4 atoms, 2,366 k-points): 20 s on 4 vCPUs (AMD EPYC)."]}}